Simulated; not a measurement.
{"property": "adsorption energy", "adsorbate": "EtOH", "adsorbate_name": "ethanol", "adsorbate_formula": "C2H6O", "surface": "bare Cu(111)", "series": ["Adsorption of water and the alcohols, ROH, on bare Cu(111), changing the group R", "Adsorption of ethyl compounds, EtX, on bare Cu(111), changing the head group X", "Adsorption of EtOH on the close-packed faces of bare metals, changing the metal", "Adsorption of EtOH on bare Cu, changing the face", "Adsorption of EtOH on the metals, nitrides and oxides that meet in selective deposition, changing the surface"], "definition": "The energy of the slab with one adsorbate, less those of the relaxed clean slab and the free adsorbate, so that a negative one means binding. It has no zero-point, thermal or spin–orbit term.", "method": "Plane-wave PAW DFT, with a dipole correction and Gaussian smearing of 0.2 eV, extrapolated to none. r²SCAN+rVV10 relaxed the slabs at a cutoff of 570 eV with a shifted 2×2 mesh, and their energies are single points with a shifted 4×4 mesh. rev-vdW-DF2 and vdW-DF2 each relaxed the lowest structure and its references again, with no search of its own (so a looser form may be lower in it) and with the slab scaled to its own lattice, at 510 eV (570 for vdW-DF2). The free adsorbate is in a box, at Γ with 0.01 eV of smearing, relaxed from a conformer that the learned potential OrbMol chose. The DFT code's cutoffs are the middle of a smooth edge, and its single points have its search for lower electronic states. The slab's runs have no spin.", "slab": "The slab was cut from the bulk crystal, with 4 atomic layers. The lowest 2 are held at the bulk's places. Its cell has 64 Cu, and one adsorbate on one side, which is 1.14 per nm².", "search": "The learned potential PET-MAD with D3 and another learned potential proposed poses from 240 starts and 56 further moves. DFT took a few steps in 10 trials, and went on to relax 5. The search was for the whole molecule, and didn't look for its reactions, whose products may lie much lower. Starts were put in contact, so a barrier may lie between the gas and a structure here.", "known_errors": "Against 16 measured energies of NH₃ and small organic molecules on Cu, Ag, Au and Pt, r²SCAN+rVV10 failed our check. It missed them by 0.22 eV on average (31% of their mean), always binding too strongly, and changes between like cases by 0.22 eV (42%). The other methods' errors in the energies were 11% in rev-vdW-DF2, 34% in vdW-DF2 and 55% in RPBE (4 cases). Against the RPA on its own structures, on Cu, Ru, Mo and TiN, r²SCAN+rVV10 bound molecules more strongly by 0.42 eV on average (44%, in 38 cases), and atoms and radicals by 0.45 eV (12%, in 17). rev-vdW-DF2 did so by 21% and 13%. In 70 random cases, two searches that were at least as thorough as this one differed by over 0.05 eV in five (by up to 1.2 eV, or about 50%), and in a sixth only one of them found a minimum with the molecule whole. So a lower structure is missed in a few per cent or more. In 25 cases, 1.3 to 2 times the area moved the energy by 0.02 eV on average (1%), and 0.19 at most. On ten metallic faces two more held layers moved CO's and O's energies by 0.06 eV on average (2%), and by 0.13 at most.", "adsorption_energy_eV": {"r²SCAN+rVV10": -0.65, "rev-vdW-DF2": -0.48, "vdW-DF2": -0.38}, "agreement": "The 3 functionals agree on the sign. They span 0.27 eV, or 42% of r²SCAN+rVV10's value.", "log10_of_the_desorption_rate_per_s": {"about": "Only an estimate, which takes the binding energy for the barrier. Its prefactor of 1e16 per second is assumed, and could be off by two or three powers of ten. Each 0.1 eV of error in the energy is about another, and r²SCAN+rVV10 mostly binds too strongly, so the true rate is probably higher, and may lie outside the range. A reaction may come first.", "150 °C": {"r²SCAN+rVV10": 8, "range_over_the_functionals": [8, 11]}, "300 °C": {"r²SCAN+rVV10": 10, "range_over_the_functionals": [10, 13]}}, "in_r²SCAN+rVV10": {"geometry": {"about": "A bond here is a distance within 0.4 Å of the sum of two covalent radii, or 0.3 Å with H.", "binding": "Its O is bonded to 1 Cu of the surface.", "bonds_to_the_surface": {"adsorbate O (which had bonds to 1 C and 1 H) to surface Cu": {"ang": [2.15], "bond_index_ICOBI": [0.12]}}, "height_of_its_lowest_O_over_the_outermost_Cu_ang": 2.25, "its_most_changed_bonds_free_and_adsorbed_ang": {"C–O": [[1.426, 1.446]]}, "angles_free_and_adsorbed_deg": {"at its bonded O": [[108.3], [109.5]]}, "largest_move_in_the_slab_but_for_H_ang": {"Cu": 0.1}, "shortest_distance_to_its_periodic_images_ang": 7.32}, "parts_of_the_energy_eV": {"straining_the_slab": 0.04, "straining_the_adsorbate": 0.02, "joining_the_two_in_those_shapes": -0.71}, "rVV10's_term_within_the_whole_eV": -0.27, "bader_charges_e": {"net_on_the_adsorbate's_atoms": 0.0, "at_its_closest_bonds_before_and_after": {"adsorbate O (which had bonds to 1 C and 1 H)": [-1.11, -1.14], "surface Cu": [-0.03, 0.16]}}, "dipole_of_the_free_adsorbate_debye": 1.54, "work_function_clean_and_covered_eV": [4.93, 3.87], "d_band_centre_of_the_clean_site_from_the_fermi_level_eV": {"Cu": -2.61}, "other_relaxed_structures": [{"binding": "Its O is bonded to 1 Cu of the surface.", "closest_bonds": ["adsorbate O (which had bonds to 1 C and 1 H) to surface Cu, 2.15 Å"], "energy_from_the_same_zero_eV": -0.62}], "structure": {"about": "In Å, from the slab's nearest atom, with z along the outward normal.", "cell_ang": [[10.07, 0.0, 0.0], [-5.035, 8.721, 0.0], [0.0, 0.0, 27.0]], "adsorbate": ["C -0.92 1.81 3.29", "C 0.29 0.94 3.05", "O 0.01 -0.15 2.14", "H -1.74 1.24 3.73", "H -1.28 2.26 2.35", "H -0.67 2.63 3.97", "H 1.09 1.50 2.56", "H 0.68 0.52 3.98", "H -0.79 -0.61 2.43"], "nearest_atoms_of_the_slab": ["Cu 0.00 0.00 0.00", "Cu -1.27 2.20 -0.12", "Cu 1.27 2.20 -0.12", "Cu -1.28 -2.20 -0.13", "Cu -2.54 -0.01 -0.12", "Cu 1.27 -2.20 -0.12", "Cu 2.54 0.00 -0.12", "Cu -2.52 4.36 -0.10", "Cu 0.00 4.36 -0.10", "Cu -3.78 2.18 -0.11", "Cu 3.78 2.18 -0.10"]}}, "as_the_other_functionals_relaxed_it": {"rev-vdW-DF2": {"lattice_longer_by_percent": 1.3, "bond_from_its_O_to_Cu_ang": 2.21}, "vdW-DF2": {"lattice_longer_by_percent": 5.4, "bond_from_its_O_to_Cu_ang": 2.38}}, "orbital_levels_from_the_vacuum_eV": {"about": "An empty level within 1.2 eV of the vacuum is left out.", "r²SCAN+rVV10": {"free_adsorbate": {"highest_filled": -6.51}}}, "runs_below": "They are those on the slab with its adsorbate, and any that ran out of memory. The references' had like inputs, and are left out with their warnings. The first steps were stopped after six on purpose, which the DFT code can call a failure.", "run_times": ["relaxations with a learned potential, and not DFT, 2 runs (73 atoms): 1 to 27 s each on one shared H100.", "anneals by molecular dynamics, and relaxations with a learned potential, and not DFT (73 atoms): 42 s on one shared H100.", "search for poses with the learned potential PET-MAD-S 1.6.0 and D3 (73 atoms): 1,209 s on 16 vCPUs (AMD EPYC).", "r²SCAN+rVV10 first steps from several poses in the DFT code, 3 runs (73 atoms): 306 to 848 s each on 8 vCPUs (AMD EPYC).", "r²SCAN+rVV10 relaxation, 4 runs (73 atoms): 54 to 620 s each on 8 vCPUs (AMD EPYC).", "r²SCAN+rVV10 single point, 4 runs (73 atoms): 181 to 368 s each on 16 vCPUs (AMD EPYC).", "rev-vdW-DF2 relaxation (73 atoms): 137 s on 8 vCPUs (AMD EPYC).", "rev-vdW-DF2 single point (73 atoms): 53 s on 16 vCPUs (AMD EPYC).", "vdW-DF2 relaxation (73 atoms): 362 s on 8 vCPUs (AMD EPYC).", "vdW-DF2 single point (73 atoms): 73 s on 16 vCPUs (AMD EPYC)."]}